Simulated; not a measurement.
{"formula": "Cu2FeGeSe4", "space_group": "I-42m", "property": "lattice thermal conductivity", "of": {"temperature_K": 600}, "method": {"name": "the phonons' Boltzmann equation with three-phonon, four-phonon and isotope scattering but none by spins, and wave-like tunnelling between branches, on forces from r²SCAN", "program": "The DFT code, phono3py 4.13 and FourPhonon 1.3, with our own scripts for the force constants", "known_error": "In our tests near 300 K, some in PBEsol, crystals that were too anharmonic for this method or had imaginary modes came out at 0.3 to 4 times the measured value."}, "notes": ["The crystal is taken as perfectly ordered, and any mixing of its elements on one kind of site, as in a solid solution, would usually lower the conductivity, and greatly if their masses differ widely.", "Wavevectors q are in the reciprocal axes of the conventional cell.", "The remaining notes are on the crystal's structure and ground state.", "r²SCAN can choose the wrong magnetic order, or give one to a crystal that really has none."], "caution": "Some of these results are doubtful; see the notes after them.", "values": {"conductivity_W_per_m_K": null}, "structure": {"cell": {"a": 5.611, "c": 11.005}, "sites": [["Cu", "4d", 0, 0.5, 0.25], ["Fe", "2a", 0, 0, 0], ["Ge", "2b", 0, 0, 0.5], ["Se", "8i", 0.2519, 0.2519, 0.128]], "relaxed_in": "r²SCAN", "starting_structure": "a calculated one from the Materials Project"}, "ground_state": {"method": "r²SCAN", "program": "dft", "energy_above_hull_meV_per_atom": 12, "magnetic_order": "antiferromagnetic"}, "notes_on_the_results": {"notes": ["The conductivity isn't settled, since in displacements as large as thermal motion's at 600 K the cubic forces are 30.5% of the harmonic ones, and we trust force constants of the lattice at rest only up to 30%. Its phonons' widths are on average 5.1% of their frequencies. The fitted force constants give no imaginary phonon.", "The solution itself came to 3.03 W/(m K), as a mean over directions. That and the figures below may be far off, and count as no values. In our tests, crystals that were too anharmonic mostly came out at 0.4 to 0.9 times their measured conductivities, but CuI at 4 times. The force constants were fitted to the forces in 68 randomly displaced supercells, with Born charges found by perturbation theory with PBEsol+U, on the crystal as relaxed in that, with a U of 3.5 eV on Fe.", "By direction, the solution came to 3.16 W/(m K) in the plane of a and b, and 2.78 along c.", "The forces are those of the antiferromagnetic state that was calculated, at 0 K. Its spins then have less symmetry than the crystal, so the fit averages the force constants over their domains, and misses the harmonic forces by 1.1%. Heat that the spins carry is left out, and so is their scattering of phonons. That scattering would lower the lattice's part, above all where the spins are disordered. In our test at 300 K, MnF₂, MnO and MnTe, and NiO and Fe₂O₃ with a U, came out at 0.7 to 1.4 times their measured conductivities, but Cr₂O₃ at 3.4 times.", "The heat capacity is 1.89 MJ/(m³ K). In displacements as large as classical thermal motion's, the cubic forces are 30% of the harmonic ones. The strongest bonds set that figure, which says little of a loosely held atom. Over all the modes, most of which carry little heat, the phonons' widths are on average 5.1% of their frequencies, and would be 2.9% without four-phonon scattering. Four-phonon collisions make 25% of the scattering of those that carry the heat.", "Half of the heat is carried by phonons below 32 cm⁻¹, and nine tenths below 80, in a spectrum that reaches 272. Half is carried by free paths of over 64 nm, in modes that hold 0.43% of the heat capacity. Half is carried by phonons that are faster than 2.3 km/s, and half by those that live longer than 28 ps. These medians follow whichever modes still carry the heat, so more scattering can raise them.", "By frequency, in steps of 20 cm⁻¹ from zero, the shares of the heat are 22, 43, 18, 7, 4 and 3%, with 3% above 120. By branch, counted from the lowest at each wavevector, the first 6 carry 30, 29, 25, 1, 2 and 3%, and the other 18 together 10%.", "These are the 8 modes with the largest shares of the heat on this mesh of 1,210 wavevectors, each with its number of equivalent wavevectors, its frequency, speed and lifetime, and their joint share: branch 3 at q = (1/11, 0, 0), ×4, 22 cm⁻¹, 4.0 km/s, 86 ps, 6.7%; branch 2 at q = (1/11, 0, 0), ×4, 15 cm⁻¹, 2.6 km/s, 160 ps, 5.2%; branch 3 at q = (1/11, 0, 1/5), ×8, 36 cm⁻¹, 4.2 km/s, 27 ps, 4.3%; branch 1 at q = (1/11, 0, 0), ×4, 13 cm⁻¹, 2.6 km/s, 140 ps, 4.3%; branch 1 at q = (1/11, 0, 1/5), ×8, 14 cm⁻¹, 1.8 km/s, 140 ps, 3.9%; branch 2 at q = (1/11, 0, 1/5), ×8, 21 cm⁻¹, 2.5 km/s, 49 ps, 2.8%; branch 3 at q = (1/11, 1/11, 0), ×4, 35 cm⁻¹, 4.3 km/s, 35 ps, 2.8%; branch 2 at q = (1/11, 1/11, 1/5), ×8, 20 cm⁻¹, 1.9 km/s, 89 ps, 2.6%. The modes nearest Γ also stand for the longer waves that the mesh misses, so their shares, and those of the lowest frequencies, depend on the mesh. The four-phonon rates are sampled at random, so the lifetime and share of a mode that is scattered mostly that way can be far off.", "It would be 33% higher without four-phonon scattering, the same with one isotope of each element, and 1% lower by relaxation times, which treat every collision as resisting the flow. Tunnelling between modes gives 5% of it, or 0.16 W/(m K), which is left out of the shares of the heat above. Our own correction for the longest sound waves, which phono3py's mesh samples poorly, gives 16% of the conductivity. In grains of 100 nm, whose walls scatter every phonon, it is 1.77 W/(m K), or 58% as much. Of the heat in those grains, tunnelling aside, half is carried below 44 cm⁻¹ and nine tenths below 101, and the lowest three branches carry 73%. With the bulk crystal's tunnelling, the conductivity within such a grain is 1.86 W/(m K) along a, 1.86 along b and 1.59 along c. Tunnelling isn't calculated again for the mean values without four-phonon scattering, with one isotope of each element and in grains, but is held at 0.16 W/(m K).", "By the fitted force constants, the lowest optical mode at Γ is 70 cm⁻¹, moving the atoms mostly perpendicular to c, with 44% of its kinetic energy on Se, 33% on Cu and 16% on Fe; and the lowest mode of the waves that double the cell, at q = (1/2, 1/2, 0), is 50 cm⁻¹, moving the atoms mostly perpendicular to c, with 54% of its kinetic energy on Cu and 46% on Se.", "At 600 K its phonons are strongly damped. Heat then also shifts their frequencies, which is left out, and can change the value by a third or more.", "A separate calculation of its harmonic spectrum, by frozen waves, found no imaginary mode at its own wavevectors.", "The remaining notes are on the crystal's structure and ground state.", "Without a U, the gap in r²SCAN of a compound with moments on an open d shell can be several times too narrow."]}, "run_times": {"this_property": ["Drawing of randomly displaced supercells: 1 s on 4 vCPUs (Intel Xeon).", "r²SCAN single point, 72 runs (spin-polarised): from 36 s (48 atoms, 6 k-points) to 3.2 min (80 atoms, 12 k-points) on 16 vCPUs (AMD EPYC), summing to 97 min.", "PBEsol+U single point, 4 runs (16 atoms, spin-polarised): from 15 s (24 k-points, light settings) to 21 s (30 k-points) on 4 vCPUs (AMD EPYC), summing to 69 s.", "PBEsol+U single point, 2 runs (16 atoms, spin-polarised): 25 s (120 k-points) and 26 s (160 k-points) on 16 vCPUs (AMD EPYC).", "PBEsol+U search for the lowest filling of the orbitals, 2 runs (16 atoms, spin-polarised, light settings): 15 s (15 k-points) and 27 s (12 k-points) on 4 vCPUs (AMD EPYC).", "PBEsol+U relaxation (16 atoms, 64 k-points, spin-polarised, 5 steps): 26 s on 16 vCPUs (AMD EPYC).", "PBEsol+U single point with band energies, 3 runs (16 atoms, 120 k-points, spin-polarised): from 17 s (bands at 5 k-points) to 74 s (bands at 140 k-points) on 16 vCPUs (AMD EPYC), summing to 2.0 min.", "PBEsol+U DFPT permittivity and Born charges with their ground state, 2 runs (16 atoms, spin-polarised): 53 min (120 k-points) and 3.6 h (480 k-points) on 32 vCPUs (Intel Xeon).", "phono3py and FourPhonon, phonon Boltzmann transport with three-phonon scattering and randomly sampled four-phonon processes, after a fit of force constants to given forces (8 atoms, 1,210 three-phonon q-points): 3.5 min on 16 vCPUs (Intel Xeon).", "Together these used 172 vCPU-hours."]}}